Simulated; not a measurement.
{"formula": "MgFe4(PO4)4", "space_group": "P1", "property": "electric field gradients and quadrupole couplings", "method": {"name": "r²SCAN+U (U = 2.5 eV on Fe)", "program": "dft", "known_error": "In our tests on 74 crystals, none a known magnet or with a U, 83 quadrupole couplings lay typically 10% from the measured ones, but small ones can be far off, and in four salts with nearly degenerate d orbitals Fe's Mössbauer splittings were mostly 1.6 to 3 times too large."}, "notes": ["The gradients are for atoms at rest. Vzz is the tensor's principal value of largest size. A coupling is the size of eQVzz/h, for the isotope's tabulated quadrupole moment Q (Stone, IAEA, INDC(NDS)-0833, 2021). A site's number counts its element's sites in the structure's order.", "The gradients are those of the magnetic state, whose order, uneven filling of the orbitals or slight distortion can give a site a gradient or an asymmetry that the structure's symmetry forbids. Where it makes a site's atoms differ, the largest is given. An NQR line leaves out the hyperfine field of that order, which would split it.", "The remaining notes are on the crystal's structure and ground state.", "In our tests on oxides, the gap in r²SCAN with a U missed measured ones by 0.5 eV on average, and was about as often too wide as too narrow.", "r²SCAN+U can choose the wrong magnetic order, or give one to a crystal that really has none."], "caution": "Some of these results are doubtful; see the notes after them.", "values": {"sites": {"Mg": {"Vzz_1e21_V_per_m2": 1.42, "asymmetry": 0.78, "Vzz_axis": "at 59° to its shortest bond (to O)", "isotope": "25Mg", "quadrupole_coupling_size_MHz": 6.85, "highest_NQR_line_MHz": 1.88}, "Fe1": {"Vzz_1e21_V_per_m2": 3.06, "asymmetry": 0.5}, "Fe2": {"Vzz_1e21_V_per_m2": 8.39, "asymmetry": 0.66}, "Fe3": {"Vzz_1e21_V_per_m2": 15.8, "asymmetry": 0.28}, "Fe4": {"Vzz_1e21_V_per_m2": 12.0, "asymmetry": 0.25}, "P1": {"Vzz_1e21_V_per_m2": 1.91, "asymmetry": 1.0}, "P2": {"Vzz_1e21_V_per_m2": -2.66, "asymmetry": 0.8}, "P3": {"Vzz_1e21_V_per_m2": 2.96, "asymmetry": 0.59}, "P4": {"Vzz_1e21_V_per_m2": -2.23, "asymmetry": 0.42}, "O1": {"Vzz_1e21_V_per_m2": 8.91, "asymmetry": 0.47, "isotope": "17O", "quadrupole_coupling_size_MHz": 5.51, "highest_NQR_line_MHz": 1.59}, "O2": {"Vzz_1e21_V_per_m2": -7.36, "asymmetry": 0.91, "isotope": "17O", "quadrupole_coupling_size_MHz": 4.56, "highest_NQR_line_MHz": 1.22}, "O3": {"Vzz_1e21_V_per_m2": 8.76, "asymmetry": 0.62, "isotope": "17O", "quadrupole_coupling_size_MHz": 5.42, "highest_NQR_line_MHz": 1.53}, "O4": {"Vzz_1e21_V_per_m2": 8.51, "asymmetry": 0.68, "isotope": "17O", "quadrupole_coupling_size_MHz": 5.27, "highest_NQR_line_MHz": 1.47}, "O5": {"Vzz_1e21_V_per_m2": 7.12, "asymmetry": 0.7, "isotope": "17O", "quadrupole_coupling_size_MHz": 4.41, "highest_NQR_line_MHz": 1.23}, "O6": {"Vzz_1e21_V_per_m2": 7.91, "asymmetry": 0.9, "isotope": "17O", "quadrupole_coupling_size_MHz": 4.9, "highest_NQR_line_MHz": 1.32}, "O7": {"Vzz_1e21_V_per_m2": 7.98, "asymmetry": 0.55, "isotope": "17O", "quadrupole_coupling_size_MHz": 4.94, "highest_NQR_line_MHz": 1.41}, "O8": {"Vzz_1e21_V_per_m2": 9.24, "asymmetry": 0.35, "isotope": "17O", "quadrupole_coupling_size_MHz": 5.72, "highest_NQR_line_MHz": 1.68}, "O9": {"Vzz_1e21_V_per_m2": 8.74, "asymmetry": 0.4, "isotope": "17O", "quadrupole_coupling_size_MHz": 5.41, "highest_NQR_line_MHz": 1.58}, "O10": {"Vzz_1e21_V_per_m2": 9.09, "asymmetry": 0.28, "isotope": "17O", "quadrupole_coupling_size_MHz": 5.62, "highest_NQR_line_MHz": 1.66}, "O11": {"Vzz_1e21_V_per_m2": 9.0, "asymmetry": 0.46, "isotope": "17O", "quadrupole_coupling_size_MHz": 5.57, "highest_NQR_line_MHz": 1.61}, "O12": {"Vzz_1e21_V_per_m2": 10.2, "asymmetry": 0.23, "isotope": "17O", "quadrupole_coupling_size_MHz": 6.29, "highest_NQR_line_MHz": 1.87}, "O13": {"Vzz_1e21_V_per_m2": 10.2, "asymmetry": 0.14, "isotope": "17O", "quadrupole_coupling_size_MHz": 6.29, "highest_NQR_line_MHz": 1.88}, "O14": {"Vzz_1e21_V_per_m2": 8.4, "asymmetry": 0.53, "isotope": "17O", "quadrupole_coupling_size_MHz": 5.2, "highest_NQR_line_MHz": 1.49}, "O15": {"Vzz_1e21_V_per_m2": 10.4, "asymmetry": 0.07, "isotope": "17O", "quadrupole_coupling_size_MHz": 6.41, "highest_NQR_line_MHz": 1.92}, "O16": {"Vzz_1e21_V_per_m2": 10.1, "asymmetry": 0.12, "isotope": "17O", "quadrupole_coupling_size_MHz": 6.23, "highest_NQR_line_MHz": 1.86}}}, "structure": {"cell": {"a": 5.168, "b": 8.398, "c": 9.024, "alpha": 88.54, "beta": 86.82, "gamma": 73.25}, "sites": [["Mg", "1a", 0.0028, -0.0022, 0.0015], ["Fe", "1a", 0.0138, 0.6041, 0.8206], ["Fe", "1a", 0.4939, 0.6825, 0.3313], ["Fe", "1a", 0.5425, 0.2407, 0.8545], ["Fe", "1a", 0.8989, 0.0934, 0.3802], ["P", "1a", 0.0469, 0.6963, 0.4932], ["P", "1a", 0.0799, 0.2228, 0.6957], ["P", "1a", 0.436, 0.6202, 0.9959], ["P", "1a", 0.4613, 0.0435, 0.1842], ["O", "1a", 0.0064, 0.7475, 0.6579], ["O", "1a", 0.1088, 0.8415, 0.3977], ["O", "1a", 0.1507, 0.0892, 0.1685], ["O", "1a", 0.1726, 0.7607, 0.97], ["O", "1a", 0.3098, 0.557, 0.4646], ["O", "1a", 0.3771, 0.4793, 0.9027], ["O", "1a", 0.3862, 0.1541, 0.6995], ["O", "1a", 0.4713, 0.5604, 0.1553], ["O", "1a", 0.5365, 0.1387, 0.3075], ["O", "1a", 0.571, 0.8557, 0.2105], ["O", "1a", 0.6019, 0.0784, 0.0346], ["O", "1a", 0.6806, 0.6673, 0.9296], ["O", "1a", 0.7992, 0.652, 0.4458], ["O", "1a", 0.9505, 0.1386, 0.8249], ["O", "1a", 0.9714, 0.1981, 0.5498], ["O", "1a", 0.9872, 0.4106, 0.7337]], "relaxed_in": "r²SCAN+U (U = 2.5 eV on Fe)", "starting_structure": "a calculated one from the Materials Project"}, "ground_state": {"method": "r²SCAN+U", "program": "dft", "energy_above_hull_meV_per_atom": 96, "magnetic_order": "antiferromagnetic"}, "notes_on_the_results": {"notes": ["Where the asymmetry is near 1, Vzz's sign and axis say little.", "The remaining notes are on the crystal's structure and ground state.", "The electrons with a U may settle in several states, and this is the lowest that a search found in this cell."]}, "run_times": {"this_property": ["r²SCAN+U single point with electric field gradients (50 atoms, 64 k-points, spin-polarised): 9.2 min on 16 vCPUs (Intel Xeon)."]}}